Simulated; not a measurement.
{"formula": "Na5LiFe2(CO3)2(PO4)2", "space_group": "Pm", "property": "relaxed structure and formation energy", "method": {"name": "r²SCAN+U (U = 2.5 eV on Fe)", "program": "dft", "known_error": "On oxides and halides with a U in our tests, it missed measured formation enthalpies by 0.03 eV per atom and volumes by 1% on average. Its competing phases and elements may have used any of our builds. Put on one zero, their energies agreed within 0.13 meV per atom in nine of ten, but about one magnetic run in fifty ended in another state."}, "notes": ["A learned potential took the relaxation's first steps, and DFT finished it. No distortion of lower symmetry was looked for, except any that an order of spins or orbitals brings, so the crystal may be unstable against one.", "The hull is built from a list of measured and predicted phases of these elements, in the same method. Most of those were relaxed by a learned potential and then loosely by DFT, which in a few left the potential's cell as it was.", "The energies of the metals with a U, and of O₂, F₂ and Cl₂, each have a shift that is fitted to measured formation enthalpies.", "A label such as Na1 counts that element's sites, in the structure's order.", "Its gap is called direct or indirect in the zone of the magnetic cell, which is twice as large as the crystal's primitive cell and folds its bands.", "In our tests on oxides, the gap in r²SCAN with a U missed measured ones by 0.5 eV on average, and was about as often too wide as too narrow.", "r²SCAN+U can choose the wrong magnetic order, or give one to a crystal that really has none."], "caution": "Some of these results are doubtful; see the notes after them.", "structure": {"cell": {"a": 5.025, "b": 6.747, "c": 8.83, "beta": 91.16}, "sites": [["Na", "1a", 0, 0, 0], ["Na", "2c", 0.0197, 0.2522, 0.6585], ["Na", "2c", 0.5145, 0.2499, 0.1745], ["Li", "1b", 0.5324, 0.5, 0.8064], ["Fe", "1a", 0.5381, 0, 0.5606], ["Fe", "1b", 0.9928, 0.5, 0.2776], ["C", "1a", 0.4983, 0, 0.8546], ["C", "1b", 0.0432, 0.5, 0.9649], ["P", "1a", 0.059, 0, 0.3288], ["P", "1b", 0.4758, 0.5, 0.5092], ["O", "1a", 0.2878, 0, 0.7689], ["O", "1a", 0.3678, 0, 0.3516], ["O", "1a", 0.4812, 0, -0.001], ["O", "1a", 0.7264, 0, 0.7905], ["O", "1a", 0.9355, 0, 0.4859], ["O", "1b", 0.1429, 0.5, 0.8324], ["O", "1b", 0.1692, 0.5, 0.4858], ["O", "1b", 0.2039, 0.5, 0.082], ["O", "1b", 0.6026, 0.5, 0.3518], ["O", "1b", 0.7901, 0.5, 0.9841], ["O", "2c", 0.5575, 0.319, 0.6062], ["O", "2c", 0.9778, 0.1833, 0.2342]], "relaxed_in": "r²SCAN+U (U = 2.5 eV on Fe)", "before_relaxation": {"source": "a calculated one from the Materials Project", "space_group": "Pm", "cell": {"a": 5.226, "b": 6.699, "c": 8.952, "beta": 92.67}, "sites": [["Na", "1a", 0, 0, 0], ["Na", "2c", 0.0228, 0.2555, 0.6543], ["Na", "2c", 0.5068, 0.2455, 0.1828], ["Li", "1b", 0.5365, 0.5, 0.8118], ["Fe", "1a", 0.5448, 0, 0.5698], ["Fe", "1b", 0.986, 0.5, 0.2678], ["C", "1a", 0.4866, 0, 0.8595], ["C", "1b", 0.0619, 0.5, 0.9643], ["P", "1a", 0.0482, 0, 0.3313], ["P", "1b", 0.4791, 0.5, 0.5072], ["O", "1a", 0.2835, 0, 0.7689], ["O", "1a", 0.3459, 0, 0.3574], ["O", "1a", 0.4644, 0, 0.0026], ["O", "1a", 0.7111, 0, 0.8018], ["O", "1a", 0.9201, 0, 0.4832], ["O", "1b", 0.1504, 0.5, 0.8313], ["O", "1b", 0.1825, 0.5, 0.4787], ["O", "1b", 0.2254, 0.5, 0.0801], ["O", "1b", 0.6109, 0.5, 0.3562], ["O", "1b", 0.8171, 0.5, 0.9853], ["O", "2c", 0.5584, 0.3158, 0.6067], ["O", "2c", 0.9675, 0.1866, 0.2347]]}}, "values": {"formation_energy_eV_per_atom": -2.165, "energy_above_hull_meV_per_atom": 11, "band_gap_eV": 3.33, "gap_is_direct": false, "least_direct_gap_eV": 3.34, "density_g_per_cm3": 3.02, "volume_Å3_per_atom": 11.51, "magnetic_order": "antiferromagnetic", "kind_of_order_is_decided_in_this_method": true, "net_moment_μB_per_formula_unit": 0.0, "dimensions_of_bonding": 3, "is_polar": true, "nearest_neighbours_Å": {"C–O": 1.28, "P–O": 1.53, "Li–O": 1.98, "Fe–O": 2.02, "Na–O": 2.28}, "neighbours": {"Na1": "6 O at 2.28 to 2.61 Å", "Na2": "7 O at 2.32 to 2.79 Å", "Na3": "7 O (5 at 2.29 to 2.43 and 2 at 2.77 to 2.79 Å)", "Li": "4 O (1 at 1.98, 1 at 2.01 and 2 at 2.15 Å) [LiO₄, with angles of 69, 100, 122 and 126°]", "Fe1": "6 O at 2.02 to 2.25 Å [FeO₆ octahedron, uneven bonds, angles 59 to 121°]", "Fe2": "5 O at 2.02 to 2.17 Å [1 more O at 2.77 Å]", "C1 and C2": "3 O at 1.28 to 1.30 Å", "P1 and P2": "4 O at 1.53 to 1.56 Å", "O1 and O4": "1 C at 1.29 Å, 1 Fe at 2.22 to 2.25 Å and 3 Na at 2.28 to 2.55 Å", "O2, O5, O7 and O9": "1 P at 1.53 to 1.56 Å, 1 Fe at 2.02 to 2.12 Å and 2 Na at 2.32 to 2.42 Å", "O3": "1 C at 1.28 Å and 4 Na (2 at 2.29, 1 at 2.42 and 1 at 2.61 Å)", "O6": "1 C at 1.28 Å, 1 Li at 1.98 Å and 2 Na at 2.35 Å", "O8": "1 C at 1.30 Å, 1 Fe at 2.05 Å (C–O–Fe 110°) and 2 Na at 2.43 Å", "O10": "1 C at 1.29 Å, 1 Li at 2.01 Å and 2 Na at 2.77 Å", "O11": "1 P at 1.54 Å, 1 Li at 2.15 Å, 1 Fe at 2.19 Å and 2 Na at 2.40 and 2.79 Å", "O12": "1 P at 1.54 Å, 1 Fe at 2.17 Å and 3 Na (1 at 2.41, 1 at 2.42 and 1 at 2.79 Å)"}, "shortest_distances_of_other_pairs_Å": {"Na–C": 2.81, "Na–P": 2.91, "Na–Fe": 3.06, "Na–Li": 3.26, "Na–Na": 3.34}, "lowest_mixture_of_other_formulas": [{"formula": "Na3Fe(CO3)(PO4)", "space_group": "P2_1/m", "share_of_atoms": 0.833, "formation_energy_eV_per_atom": -2.16, "structure_is_from": "the Materials Project"}, {"formula": "Li3PO4", "space_group": "Pmn2_1", "share_of_atoms": 0.103, "formation_energy_eV_per_atom": -2.662, "structure_is_from": "the Materials Project"}, {"formula": "FeCO3", "space_group": "C2/c", "share_of_atoms": 0.064, "formation_energy_eV_per_atom": -1.61, "structure_is_from": "the Materials Project"}], "energy_above_that_mixture_meV_per_atom": 11}, "notes_on_the_results": {"notes": ["Through its 6 O, Na1 shares edges with 6 Na, 2 C and 1 P, and corners with 2 Na (Na–O–Na 180°) and 4 Fe. Through its 7 O, Na2 shares faces with 1 Na and 1 Fe, edges with 2 Na, 1 Li, 1 Fe and 1 P, and corners with 2 Na, 1 Li, 1 Fe, 3 C and 2 P. Through its 7 O, Na3 shares a face with 1 Na, edges with 3 Na, 2 Fe and 1 P, and corners with 2 Na, 1 Li, 1 Fe, 3 C and 2 P. Through its 4 O, Li shares edges with 2 Na and 1 P, and corners with 4 Na, 2 Fe and 2 C. Through its 6 O, Fe1 shares faces with 2 Na, edges with 2 Na and 1 C, and corners with 4 Na, 2 Li and 4 P. Through its 5 O, Fe2 shares edges with 4 Na, and corners with 4 Na, 1 C and 4 P. Through its 3 O, C1 shares edges with 2 Na and 1 Fe, and corners with 6 Na. Through its 3 O, C2 shares corners with 6 Na, 2 Li and 1 Fe. Through its 4 O, P1 shares edges with 3 Na, and corners with 4 Na and 4 Fe. Through its 4 O, P2 shares edges with 2 Na and 1 Li, and corners with 4 Na and 4 Fe.", "The formation energy is relative to bcc Na, bcc Li, Fe's fitted energy, graphite, black P (measured enthalpies usually start from red P or else from white P, which lies higher) and O₂'s fitted energy.", "Another structure of this formula, one from the Materials Project in space group P1, lies 2 meV per atom above the crystal, which counts as a tie, and has nearly the same volume.", "Occupations of the d shells' natural orbitals, out of 1 for each spin, with U = 2.5 eV on Fe: Fe1, majority 1.00 × 4, 0.99 and minority 0.99, 0.11, 0.08, 0.03 × 2; Fe2, majority 1.00 × 3, 0.99 × 2 and minority 0.99, 0.10, 0.08, 0.04, 0.03.", "The electrons with a U may settle in several states, and this is the lowest that a search found in this cell."]}, "run_times": {"relaxation_and_ground_state": ["The learned potential PET-OMat, first guess at the structure, which DFT may not use (26 atoms): 17 s on 4 vCPUs (Intel Xeon).", "r²SCAN+U single point, 17 runs (spin-polarised): from 12 s (52 atoms, 12 k-points, light settings) to 2.2 min (26 atoms, 144 k-points) on 16 vCPUs, summing to 11 min.", "r²SCAN+U single point, 5 runs (26 atoms, 24 k-points, light settings): from 18 s to 69 s (spin-polarised) on 4 vCPUs (Intel Xeon), summing to 3.4 min.", "r²SCAN+U search for the lowest filling of the orbitals (26 atoms, 12 k-points, spin-polarised, light settings): 6.8 min on 4 vCPUs (Intel Xeon).", "r²SCAN+U search for the lowest filling of the orbitals (52 atoms, 8 k-points, spin-polarised, light settings): 28 s on 16 vCPUs (AMD EPYC).", "r²SCAN+U relaxation (26 atoms, 36 k-points, spin-polarised, 7 steps): 49 s on 16 vCPUs (Intel Xeon).", "r²SCAN+U single point with band energies, 2 runs (52 atoms, 72 k-points, spin-polarised): 3.0 min (bands at 29 k-points) and 4.5 min (bands at 89 k-points) on 16 vCPUs (Intel Xeon).", "Together these used 5.8 vCPU-hours."]}}